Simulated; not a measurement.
{"formula": "NiS2", "space_group": "Pa-3", "property": "pair of antisites", "of": {"defect": "Ni and S on each other's sites", "charge": 0}, "method": {"name": "r²SCAN supercell, relaxed in a fixed cell", "program": "dft", "known_error": "It wasn't checked against measurement; in our tests larger cells changed it by up to 0.52 eV, and may change it by more where the two atoms aren't neighbours or leave their sites."}, "notes": ["Two nearby atoms of unlike elements, from among Ni and S, were exchanged in an antiferromagnetic supercell of 96 atoms that repeats every 11.4 Å, and all atoms were relaxed in the fixed cell.", "Only the neutral defect was calculated, though in a crystal with a gap a charged one may cost less.", "The remaining notes are on the crystal's structure and ground state.", "r²SCAN's large moments can open a gap in a chalcogenide or pnictide of Fe, Co or Ni that is really a metal, as FeSe is, though a real gap may also be over twice as wide.", "r²SCAN can choose the wrong magnetic order, or give one to a crystal that really has none."], "caution": "Some of these results are doubtful; see the notes after them.", "values": {"energy_to_exchange_two_nearby_atoms_eV": 4.45}, "structure": {"cell": {"a": 5.695}, "sites": [["Ni", "4a", 0, 0, 0], ["S", "8c", 0.3953, 0.3953, 0.3953]], "relaxed_in": "r²SCAN", "starting_structure": "a measured one from the Crystallography Open Database"}, "ground_state": {"method": "r²SCAN", "program": "dft", "energy_above_hull_meV_per_atom": 0, "magnetic_order": "antiferromagnetic"}, "notes_on_the_results": {"notes": ["Those differ slightly, which adds to the error of any difference between the runs, and can by itself fail a check.", "The cheapest pair is Ni–S (2.41 Å), whose exchange takes 4.45 eV.", "The mean distance to the atoms that were nearest to each site goes from 2.40 to 2.54 Å with S on Ni's site (1 Ni and 5 S, which end at 2.09 to 2.99 Å) and from 2.06 to 2.18 Å with Ni on S's site (1 S). Those atoms are each site's nearest before the swap, and needn't be so afterwards.", "The exchanged atoms' moments: Ni −0.9 μB, against −1.3 on its own site. Each is counted in a sphere whose size follows the atom's shortest bond, so part of a change can come from that. It has a net moment of 2.00 μB. The crystal's gap in r²SCAN is 0.55 eV, and the swap leaves 1.0 electrons in it, about 0.1 eV above the valence band.", "A learned potential (PET-OMat) gave DFT its first guesses, and found no other low minimum by pushing the atoms around this pair, leaving aside any in which it goes back. Also relaxed: another Ni–S (2.41 Å), 0.04 eV higher; Ni–S (2.40 Å), 0.05 eV higher; Ni–S (3.54 Å), 1.20 eV higher. A further pair was relaxed only with that potential, which puts Ni–S (3.89 Å) higher, though it can misrank them. The relaxation kept any symmetry that the pair has, which may be all that stops its atoms from going back."]}, "run_times": {"this_property": ["The learned potential PET-OMat, relaxations of a supercell with an antisite pair, 2 runs (96 atoms): 96 s (1 defect position) and 2.3 min (4 defect positions) on 16 vCPUs.", "r²SCAN relaxation in a fixed cell, 5 runs (96 atoms, 2×2×2 k-mesh, spin-polarised): from 3.4 min (4 steps) to 6.2 min (8 steps) on 16 vCPUs (Intel Xeon), summing to 23 min.", "r²SCAN single point, 10 runs (spin-polarised): from 20 s (24 atoms, 128 k-points) to 8.9 min (96 atoms, 32 k-points) on 16 vCPUs (Intel Xeon), summing to 45 min.", "r²SCAN single point (24 atoms, 32 k-points, spin-polarised): 40 s on 4 vCPUs (Intel Xeon).", "r²SCAN relaxation in a fixed cell (96 atoms, 2×2×2 k-mesh, spin-polarised, 22 steps): 91 min on 16 vCPUs (Intel Xeon).", "r²SCAN single point (96 atoms, 2×2×2 k-mesh, spin-polarised): 10 min on 16 vCPUs (Intel Xeon).", "Together these used 46 vCPU-hours.", "Its runs, timed or not, include those on the perfect crystal."]}}